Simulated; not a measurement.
{"formula": "Mg2Pd5Sn", "space_group": "Pbam", "property": "relaxed structure and formation energy", "method": {"name": "r²SCAN", "program": "dft", "known_error": "On alloys and other crystals with few anions or none in our tests, it missed measured formation enthalpies by 0.05 eV per atom and volumes by 1.5% on average. Its competing phases and elements may have used any of our builds. Put on one zero, their energies agreed within 0.13 meV per atom in nine of ten, but about one magnetic run in fifty ended in another state."}, "notes": ["A learned potential took the relaxation's first steps, and DFT finished it. No distortion of lower symmetry was looked for, except any that an order of spins or orbitals brings, so the crystal may be unstable against one.", "The values with spin–orbit coupling rest on a further run, with no atom moved. All the others leave it out.", "The hull is built from a list of measured and predicted phases of these elements, in the same method. Most of those were relaxed by a learned potential and then loosely by DFT, which in a few left the potential's cell as it was.", "In our tests the cohesive energies of 22 transition metals missed by 0.4 eV per atom on average, and a compound carries its elements' errors in proportion.", "The states at the Fermi level are averaged over about 0.1 eV.", "A label such as Pd1 counts that element's sites, in the structure's order.", "The formation energy is relative to hcp Mg, fcc Pd (ferromagnetic in r²SCAN, unlike the real metal; the moments lower that metal by about 10 meV per Pd atom) and grey Sn.", "Our list of phases has no other structure of this formula, so none was compared.", "r²SCAN puts grey tin, the reference for Sn, about 0.1 eV per atom too far below white tin, the metal (against the real difference in Mehl et al., arXiv:2010.07168). So a metal's formation energy can be about 0.1 eV too high for each Sn atom, as our fit to measured intermetallics also finds, with a wide scatter. That changes its energy above the hull only where elemental Sn is a competing phase."], "values": {"formation_energy_eV_per_atom": -0.673, "energy_above_hull_meV_per_atom": 0, "cohesive_energy_eV_per_atom": 4.07, "band_gap_eV": 0.0, "states_at_fermi_level_per_eV_per_atom": 0.2, "unenhanced_sommerfeld_coefficient_mJ_per_K2_per_mol_of_atoms": 0.47, "density_g_per_cm3": 9.19, "volume_Å3_per_atom": 15.81, "magnetic_order": "none", "formation_energy_with_spin_orbit_eV_per_atom": -0.668, "band_gap_with_spin_orbit_eV": 0.0, "states_at_fermi_level_with_spin_orbit_per_eV_per_atom": 0.2, "dimensions_of_bonding": 3, "is_polar": false, "nearest_neighbours_Å": {"Pd–Sn": 2.67, "Mg–Pd": 2.68}, "neighbours": {"Mg": "10 Pd at 2.68 to 2.91 Å and 2 Sn at 3.14 Å [cuboctahedron]", "Pd1": "2 Sn at 2.78 Å, 4 Mg at 2.78 Å and 6 Pd (2 at 2.82 and 4 at 2.93 Å)", "Pd2": "2 Sn at 2.67 Å, 4 Mg at 2.68 to 2.91 Å and 6 Pd (2 at 2.90 and 4 at 2.93 Å)", "Pd3": "1 Sn at 2.71 Å, 4 Mg (2 at 2.76 and 2 at 2.78 Å) and 7 Pd at 2.78 to 2.93 Å", "Sn": "8 Pd (4 at 2.67, 2 at 2.71 and 2 at 2.78 Å) and 4 Mg at 3.14 Å [distorted cuboctahedron]"}, "shortest_distances_of_other_pairs_Å": {"Mg–Mg": 3.66}, "lowest_mixture_of_other_formulas": [{"formula": "Mg2Pd3", "space_group": "C2/m", "share_of_atoms": 0.417, "formation_energy_eV_per_atom": -0.652, "structure_is_by_analogy": true}, {"formula": "Pd3Sn", "space_group": "Pm-3m", "share_of_atoms": 0.333, "formation_energy_eV_per_atom": -0.5, "structure_is_from": "the Materials Project"}, {"formula": "Mg2Pd3Sn", "space_group": "P-3m1", "share_of_atoms": 0.25, "formation_energy_eV_per_atom": -0.695, "structure_is_from": "Alexandria"}], "energy_above_that_mixture_meV_per_atom": -61}, "structure": {"cell": {"a": 5.553, "b": 10.952, "c": 4.158}, "sites": [["Mg", "4g", 0.1819, 0.1414, 0], ["Pd", "2b", 0, 0, 0.5], ["Pd", "4g", 0.2028, 0.3868, 0], ["Pd", "4h", 0.0632, 0.745, 0.5], ["Sn", "2d", 0, 0.5, 0.5]], "relaxed_in": "r²SCAN", "before_relaxation": {"source": "a calculated one from the Alexandria database", "space_group": "Pbam", "cell": {"a": 5.604, "b": 11.035, "c": 4.202}, "sites": [["Mg", "4g", 0.1811, 0.1412, 0], ["Pd", "2b", 0, 0, 0.5], ["Pd", "4g", 0.2016, 0.3868, 0], ["Pd", "4h", 0.0641, 0.745, 0.5], ["Sn", "2d", 0, 0.5, 0.5]]}}, "notes_on_the_results": {"notes": ["The relaxed crystal is itself among the listed phases, one from Alexandria.", "No lower state came from starting with parallel spins.", "Its electrons could fill whole bands, but these overlap the next by at least 1.30 eV."]}, "run_times": {"relaxation_and_ground_state": ["The learned potential PET-MAD, first guess at the structure, which DFT may not use (16 atoms): 13 s on 4 vCPUs (AMD EPYC).", "r²SCAN single point, 4 runs (16 atoms): from 15 s (140 k-points, light settings) to 52 s (378 k-points) on 4 vCPUs (Intel Xeon), summing to 2.0 min.", "r²SCAN single point (16 atoms, 140 k-points, spin-polarised, light settings): 7 s on 16 vCPUs (AMD EPYC).", "r²SCAN relaxation (16 atoms, 168 k-points, 5 steps): 34 s on 4 vCPUs (AMD EPYC 9R14).", "r²SCAN single point with band energies (16 atoms, 180 k-points, bands at 170 k-points): 3 s on one H100 GPU.", "r²SCAN single point with density of states (16 atoms, 108 k-points, 864-point k-mesh for the density of states): 33 s on 4 vCPUs (Intel Xeon 6975P-C).", "r²SCAN+SOC single point with density of states (16 atoms, 108 k-points, 864-point k-mesh for the density of states): 4 s on one H100 GPU.", "Together these used 15 vCPU-minutes and 8 s of an H100."]}}